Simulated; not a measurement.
{"formula": "Ag3InF8", "space_group": "P1", "property": "electric field gradients and quadrupole couplings", "method": {"name": "r²SCAN", "program": "dft", "known_error": "In our tests on 74 crystals, none a known magnet or with a U, 83 quadrupole couplings lay typically 10% from the measured ones, but small ones can be far off, and in four salts with nearly degenerate d orbitals Fe's Mössbauer splittings were mostly 1.6 to 3 times too large."}, "notes": ["The gradients are for atoms at rest. Vzz is the tensor's principal value of largest size. A coupling is the size of eQVzz/h, for the isotope's tabulated quadrupole moment Q (Stone, IAEA, INDC(NDS)-0833, 2021). A site's number counts its element's sites in the structure's order.", "Spin–orbit coupling is left out, which can move the gradients at and beside In. In our tests it moved some heavy elements' by next to nothing, and Bi's in Bi₂Se₃ by over half.", "The gradients are those of the magnetic state, whose order, uneven filling of the orbitals or slight distortion can give a site a gradient or an asymmetry that the structure's symmetry forbids. Where it makes a site's atoms differ, the largest is given. An NQR line leaves out the hyperfine field of that order, which would split it.", "The remaining notes are on the crystal's structure and ground state.", "r²SCAN can choose the wrong magnetic order, or give one to a crystal that really has none."], "caution": "Some of these results are doubtful; see the notes after them.", "structure": {"cell": {"a": 5.51, "b": 6.142, "c": 6.743, "alpha": 88.45, "beta": 87.12, "gamma": 63.69}, "sites": [["Ag", "1a", 0, 0, 0], ["Ag", "1a", 0.0008, 0.4886, 0.2507], ["Ag", "1a", 0.4933, 0.9981, 0.4943], ["In", "1a", 0.9852, 0.5216, 0.7461], ["F", "1a", 0.1884, 0.134, 0.7388], ["F", "1a", 0.2015, 0.1057, 0.2588], ["F", "1a", 0.222, 0.5729, 0.9437], ["F", "1a", 0.2361, 0.4817, 0.491], ["F", "1a", 0.7013, 0.551, 0.553], ["F", "1a", 0.7846, 0.9071, 0.7342], ["F", "1a", 0.7941, 0.4547, 0.0036], ["F", "1a", 0.7974, 0.8773, 0.2523]], "relaxed_in": "r²SCAN", "starting_structure": "a calculated one from the Alexandria database"}, "values": {"sites": {"Ag1": {"Vzz_1e21_V_per_m2": -4.64, "asymmetry": 0.67}, "Ag2": {"Vzz_1e21_V_per_m2": -17.2, "asymmetry": 0.16}, "Ag3": {"Vzz_1e21_V_per_m2": -11.0, "asymmetry": 0.34}, "In": {"Vzz_1e21_V_per_m2": -9.75, "asymmetry": 0.1, "Vzz_axis": "at 14° to its shortest bond (to F)", "isotope": "115In", "quadrupole_coupling_size_MHz": 182, "highest_NQR_line_MHz": 30.3}, "F1": {"Vzz_1e21_V_per_m2": -9.68, "asymmetry": 0.59}, "F2": {"Vzz_1e21_V_per_m2": -12.0, "asymmetry": 0.26}, "F3": {"Vzz_1e21_V_per_m2": 7.06, "asymmetry": 0.33}, "F4": {"Vzz_1e21_V_per_m2": 7.59, "asymmetry": 0.9}, "F5": {"Vzz_1e21_V_per_m2": 7.28, "asymmetry": 0.11}, "F6": {"Vzz_1e21_V_per_m2": -9.08, "asymmetry": 0.61}, "F7": {"Vzz_1e21_V_per_m2": 6.84, "asymmetry": 0.9}, "F8": {"Vzz_1e21_V_per_m2": -12.4, "asymmetry": 0.31}}}, "ground_state": {"method": "r²SCAN", "program": "dft", "energy_above_hull_meV_per_atom": 78, "magnetic_order": "antiferromagnetic"}, "notes_on_the_results": {"notes": ["By Löwdin's projections, In's p orbital along the axis of Vzz holds 0.34 electrons, and the two across it 0.32 each on average. These counts move charge from anions to cations, so they compare only between sites with like neighbours, and to about 0.03 electron. In our tests an imbalance of under 0.2 electron followed the gradient poorly.", "Where the asymmetry is near 1, Vzz's sign and axis say little.", "The remaining notes are on the crystal's structure and ground state.", "The crystal's relaxation began in space group C222 with 12 atoms in the primitive cell, and didn't keep that symmetry.", "Without a U, the gap in r²SCAN of a compound with moments on an open d shell can be several times too narrow."]}, "run_times": {"this_property": ["r²SCAN single point with electric field gradients (24 atoms, 288 k-points, spin-polarised): 4.6 min on 16 vCPUs (AMD EPYC).", "r²SCAN single point (24 atoms, 288 k-points, spin-polarised): 4.5 min on 16 vCPUs (AMD EPYC).", "Together these used 2.4 vCPU-hours."]}}